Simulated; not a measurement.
{"formula": "CaLa3Y3", "space_group": "P-1", "property": "Bader charges", "method": {"name": "r²SCAN, with Bader's analysis of the density", "program": "our DFT code", "known_error": "In our tests on over 100 crystals, our DFT code's and VASP's mean charges of an element differed by 0.01 e in the median, and by about 0.3 e at most, in perchlorates, where our DFT code's match a calculation with all the electrons."}, "notes": ["Sites are numbered by element in the order of the structure's list, and are given only where an element's atoms differ by 0.05 e or more.", "A Bader charge is not an oxidation state: in a salt it's usually smaller, and in an alloy it also counts how the atoms share the space.", "Our own script averages the atoms' charges, and gives any maximum of the density on a bond between two like atoms of a non-metal or metalloid to those atoms.", "Electrons between the atoms, as in an electride, count as an atom's unless the density has a maximum there."], "caution": "The crystal's structure or ground state is in some doubt; see the notes after the results.", "structure": {"cell": {"a": 6.527, "b": 8.853, "c": 9.603, "alpha": 85.25, "beta": 90.03, "gamma": 68.8}, "sites": [["Ca", "2i", 0.0491, 0.0772, 0.3233], ["La", "2i", 0.0981, 0.6362, 0.3932], ["La", "2i", 0.1999, 0.7783, 0.0406], ["La", "2i", 0.3785, 0.0744, 0.8177], ["Y", "2i", 0.2384, 0.3619, 0.1016], ["Y", "2i", 0.3336, 0.5024, 0.7486], ["Y", "2i", 0.4646, 0.2228, 0.4609]], "relaxed_in": "r²SCAN", "starting_structure": "a calculated one from the Alexandria database"}, "values": {"mean_charges_e": {"Ca": 1.05, "La": -0.24, "Y": -0.06}, "charges_of_unlike_sites_e": {"La1": -0.18, "La2": -0.32, "La3": -0.22, "Y1": 0.07, "Y2": 0.16, "Y3": -0.42}, "mean_basin_volumes_Å3": {"Ca": 19.3, "La": 42.1, "Y": 36.9}, "electrons_outside_the_atoms_per_formula_unit": 0.13}, "ground_state": {"method": "r²SCAN", "program": "our DFT code", "energy_above_hull_meV_per_atom": 48, "magnetic_order": "antiferromagnetic"}, "notes_on_the_results": {"notes": ["The density has maxima away from the nuclei, whose 0.13 electrons per formula unit belong to no atom.", "The remaining notes are on the crystal's structure and ground state.", "DFT often gives a metal weak moments that the real one lacks, so this one's may not be real."]}, "run_times": {"this_property": ["Our DFT code, r²SCAN single point with Bader charges, with its SCF unconverged (28 atoms, 108 k-points, spin-polarised): 44 min on 16 vCPUs (AMD EPYC).", "Our DFT code, r²SCAN single point with Bader charges (28 atoms, 108 k-points, spin-polarised): 48 min on 32 vCPUs (Intel Xeon).", "Together these used 37 vCPU-hours."]}}